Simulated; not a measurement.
{"film": "amorphous In₂O₃", "defect": "one added H", "series": "Added H atoms in amorphous In₂O₃, from site to site", "method": "Plane-wave PAW DFT in our DFT code, at the one k-point (¼, ¼, ¼) and at the film's own fixed lattice. r²SCAN found the structures, with the middle of a smooth cutoff at 330 eV in the searches and then at 540 eV. HSE06, DD-PBE0 and HISS are single points at those structures, at 510 eV. DD-PBE0 has 1/ε∞ = 0.243 of exact exchange, by the film's calculated ε∞, and HISS is a double range-separated hybrid. An even number of electrons was relaxed without spin, and then tested for a lower magnetic state in r²SCAN, but in the hybrids only at saddles with a narrow gap. \"HSE06, relaxed\" is no single point, but has each structure converged again in HSE06. At each charge DFT relaxed starting structures about the site, and for a full shell that stayed there a learned potential proposed more. The lowest form at the site was taken, which needn't be the lowest in the cell. Where hops were searched, it then settled, step by step, into any lower minimum that it reaches with its electrons kept, either over less than 0.2 eV or, if that minimum is no hop away, by a way no higher than its lowest hop. Values are for the settled form unless they say otherwise. H was searched throughout one sphere, of radius 3.5 Å about an O, so its forms lie at different places. At +1 it's a hydroxyl. At −1 it was searched as H⁻ on metal, and separately as a hydroxyl beside two electrons that metals trap within 4.2 Å of the H, and a level takes the lower of those in each method unless it says otherwise. That second search mostly began by drawing two metals together as the O between them made way. It had no learned potential, hops or settling, so how fast its form arises is unknown, and charge 0 wasn't started from it. A formation energy has the Fermi level at the conduction edge, counts O from ½O₂ and H from ½H₂ at rest, and has Kumagai and Oba's correction for a charge's images. A level (q/q′) is the Fermi level at which those charges tie. Levels are counted from the same method's conduction edge in the perfect cell, with its atoms at rest, so a negative one is in the gap and a positive one in the band. That edge is at Γ, from a 2×2×2 mesh. Electrons that spread over more than a quarter of the atoms are the band's, and give no value. Atoms' shares and charges, lengths and harmonic wavenumbers are r²SCAN's. A free energy adds the ideal gas and three modes for each atom that comes or goes, and no other change in the film's vibrations or edges. To see whether the glass itself had relaxed, each full shell's form was undone, with any missing O put back in the best of up to 25 holes. A form one hop away wasn't, and may include such a gain. It's the end of one of the lowest few hops, and others may end lower. In, Ga and Zn count as bonded to O within 2.65, 2.35 and 2.5 Å, and to H within 2.45, 2.2 and 2.25. A bond to O is broken or made if it passes that by 0.15 Å on both sides. Coordinates are in Å from the O, the vacant site, the H or the middle of two H.", "film's_making": "The film is modelled by 7 cubic, periodic and stoichiometric cells of 180 atoms, with no surface and no hydrogen of their own. A learned potential cooled each from a melt, at 30 K/ps from 1,900 to 700 K, at no pressure. Most compositions were cooled more slowly, but those like this one then tend to crystallise. 5 more of this film's cells were dropped for beginning to crystallise. r²SCAN relaxed the cells to zero pressure, though a cube keeps a shear stress of about 1 GPa, and aged them: it put a vacancy (neutral, and +2) or a proton at each O, or a hydride beside each metal atom, relaxed, undid that and relaxed again, and kept any form that was over 0.04 eV lower with no O–O or metal–metal bond. A wider search can still find lower ones. A sputtered or ALD film isn't made so, and its structure may differ.", "known_errors": "At 34 sites r²SCAN's search was repeated with twice the effort and another seed. Of their 60 forms, 49 kept their energy within 0.05 eV. Seven came out lower, by up to 0.4 eV (about 30% of r²SCAN's gap), and four higher, by up to 0.75. Forms in five compositions were relaxed again in cells eight times as large, in r²SCAN at the lower cutoff and with no new search. Some bare vacancies then gave their electrons to the band, and fell by 0.4 to 1.5 eV (30% of r²SCAN's gap or more), so the small cell can hold forms that a film wouldn't. They were all three neutral ones whose filled level lay within 0.3 eV of the conduction edge, three of 13 from there to 0.7, and seven of nine at +1 within 0.6, but none of 13 deeper forms. With electrons kept at the defect, 39 levels moved by 0.05 eV (root mean square; 4% of that gap), and 81 formation energies by 0.06, but 20 others, in which more than five atoms move over 0.5 Å, by 0.18 (15%). At the same structures, 16 r²SCAN levels differed in VASP by 0.04 eV, and 40 formation energies by 0.07 (root mean squares; 3 and 5% of the gap). From each method's conduction edge, 29 levels lay on average 0.57 eV higher in r²SCAN than in the RPA with G₀W₀'s edge, and 0.40 higher in HSE06 (19 and 14% of G₀W₀'s gap). DD-PBE0's and HISS's differed from the RPA's by 2 and 5% of it (root mean squares), though their gaps are 17% wider. Those tests were made before the hydroxyl was searched at −1. With about twice the starts its energy stayed within 0.05 eV at 17 of 24 sites, fell at six, by up to 0.3 eV (about 25% of r²SCAN's gap), and rose at one, by 0.4. A site then also starts from the whole cell's other minima, which lowered about one in eight, by a median of 0.3 eV and up to 1.2. Others may be missed by as much. In cells eight times as large, 20 forms with two electrons trapped beside one H were relaxed again too. Five of the nine whose filled level lay over r²SCAN's conduction edge or within 0.3 eV of it gave them to the band, but none of 11 deeper ones. With their electrons kept, their levels moved by 0.05 eV (root mean square; 3% of r²SCAN's gap). With the hydroxyl, 13 r²SCAN levels differed in VASP by 0.02 eV (2% of the gap), and 11 lay on average 0.57 eV over the RPA's, HSE06's 0.36 over, DD-PBE0's 0.04 under and HISS's 0.06 over (19, 12, 1 and 2% of G₀W₀'s gap). The correction for images puts its whole charge at the H, which by a model of two point charges lowers its level by about 0.02 eV.", "lab_check": "We found no measured thermodynamic level or formation energy of this defect in an amorphous film, so those and their trends with composition are unchecked. r²SCAN and HSE06 make H a shallow donor in crystalline ZnO, In₂O₃ and β-Ga₂O₃, as H or muonium is observed to be, while DD-PBE0 and HISS put its (+1/−1) level 0.3 eV under β-Ga₂O₃'s conduction edge. In dense amorphous InGaZnO₄ each method makes the lowest H⁺ stabler than the lowest H⁻ up to the conduction edge, in all eight cells, and in HSE06 no neutral atom was stable at any of 58 sites, as measured carriers and muons imply. A hydroxyl beside two trapped electrons, which was searched after that check, is stabler than the cell's lowest H⁺ at the edge in one of them in DD-PBE0 and HISS, and in none in r²SCAN or HSE06. With no bar set, H⁻'s filled level there (at the 50 or so sites where it stood out from the valence band) was on average 27% shallower in HSE06 than a measured state that grows with H but may be OH's, and 3 to 6% deeper in HISS and DD-PBE0. Five of hydrogen's harmonic wavenumbers in crystalline ZnO and In₂O₃ were 5.3% from measured ones in r²SCAN (root mean square, with the stretches' anharmonicity taken out), which just misses our bar of 5%. HSE06's gap of amorphous InGaZnO₄ is 21% under measured ones, and DD-PBE0's and HISS's are 8 to 9% over.", "cell": {"atoms": "In72 O108", "side_Å": 13.46, "film's_density_g/cm³": 6.77}, "site": "cell 1, site 115, an O that was chosen at random, apart from its cell's others", "cell's_gap_eV": {"r²SCAN": 1.18, "HSE06": 2.13, "DD-PBE0": 2.75, "HISS": 3.08, "HSE06, relaxed": 2.22}, "calculated_static_permittivity_in_the_correction": 15.9, "charges": [{"charge": "+1", "starting_structures": "58, of which 13 went to another place or bonding", "hydrogen_is": "a hydroxyl", "hydrogen": [{"nearest_O_Å": 1.001, "next_O_Å": 1.64, "between_those_O_Å": 2.63, "nearest_O's_metals": "In at 2.18 Å (5 O), In at 2.19 Å (5 O), In at 2.29 Å (7 O)", "Bader_charge_e": 0.62}], "from_the_chosen_site_Å": 2.93, "film's_change": {"furthest_move": "In by 0.52 Å", "move_over_0.5_Å": "1 In", "bonds_broken": "1 In–O", "bonds_made": "1 In–O"}, "atoms_within_3.5_Å_xyz": "H 0.00 0.00 0.00; O 0.20 0.29 0.94; O -0.37 -0.77 -1.40; In -1.41 -2.07 -0.12; In 1.63 -0.67 -1.82; In 1.63 1.93 0.93; O 2.62 0.62 -0.47; O -2.66 -0.46 0.54; In -1.68 1.27 1.82; In 0.83 -1.02 2.57; O -0.45 2.22 -1.83; O -0.30 -2.42 1.62; O -0.20 2.91 1.14; In -0.91 0.55 -3.03; O 2.49 -2.27 -0.77", "H's_wavenumbers_cm⁻¹": [2956, 1150, 1013], "formation_energy_eV": {"r²SCAN": -1.42, "HSE06": -1.35, "DD-PBE0": -1.08, "HISS": -1.07, "HSE06, relaxed": -1.29}, "of_which_the_images'_correction_in_r²SCAN_eV": 0.09, "to_add_for_a_free_energy_eV": {"for its H, against 0.05 bar of H₂": {"100 °C": 0.44, "250 °C": 0.56}}}, {"charge": "0", "searched_without": "any start from the hydroxyl beside trapped electrons, which with one electron may be a form too, and the lowest", "starting_structures": "2, of which 2 gave electrons to the conduction band", "no_form": "r²SCAN found none here, and the hybrids weren't tried."}, {"charge": "−1", "searched_as": "H⁻ on metal", "starting_structures": "45, of which 3 went to another place or bonding and 15 gave electrons to the conduction band", "hydrogen_is": "H on metal", "hydrogen": [{"nearest_O_Å": 2.518, "its_metals": "In at 1.90 Å (5 O), In at 2.02 Å (5 O)", "Bader_charge_e": -0.47}], "from_the_chosen_site_Å": 2.39, "film's_change": {"furthest_move": "O by 1.44 Å", "move_over_0.5_Å": "7 O and 3 In", "bonds_broken": "7 In–O", "bonds_made": "10 In–O"}, "atoms_within_3.5_Å_xyz": "H 0.00 0.00 0.00; In 0.52 1.19 -1.38; In 1.13 0.37 1.64; O -0.63 -0.29 -2.42; O 1.97 -1.43 0.79; O -0.76 1.44 2.05; O 1.67 2.02 0.45; In -1.97 -1.44 -1.37; In -2.21 1.67 0.61; O -2.95 -0.13 -0.13; O -0.68 2.87 -0.51; O -1.60 -2.52 0.56; In 0.19 -2.68 1.56; O 0.04 -1.03 3.02; O 2.68 0.84 -1.74", "H's_wavenumbers_cm⁻¹": [1278, 1052, 670], "highest_filled_Kohn–Sham_level_with_over_8%_on_H,_where_near_or_over_the_valence_edge_eV": {"r²SCAN": -0.8, "HSE06": -1.58, "DD-PBE0": -2.2, "HISS": -2.38, "HSE06, relaxed": -1.61}, "formation_energy_eV": {"r²SCAN": 1.52, "HSE06": 1.42, "DD-PBE0": 1.13, "HISS": 1.02, "HSE06, relaxed": 1.41}, "of_which_the_images'_correction_in_r²SCAN_eV": 0.08}, {"charge": "−1", "searched_as": "a hydroxyl beside two trapped electrons", "starting_structures": "89, of which 70 gave electrons to the conduction band and 1 trapped their charge elsewhere in the film", "hydrogen_is": "a hydroxyl", "hydrogen": [{"nearest_O_Å": 0.973, "next_O_Å": 2.15, "between_those_O_Å": 2.91, "nearest_O's_metals": "In at 2.23 Å (6 O), In at 2.26 Å (6 O), In at 2.29 Å (6 O)", "Bader_charge_e": 0.61}], "trapped_electrons": {"of_the_highest_filled_level": "In with 4 O has 20% (and gains 0.65 e), In with 5 O has 14% (and gains 0.42 e)", "closest_of_those_metals": "In–In at 2.90 Å, against 3.53 in the perfect film"}, "from_the_chosen_site_Å": 2.85, "film's_change": {"furthest_move": "O by 3.42 Å", "move_over_0.5_Å": "14 O and 9 In", "bonds_broken": "12 In–O", "bonds_made": "18 In–O"}, "atoms_within_3.5_Å_xyz": "H 0.00 0.00 0.00; O -0.24 0.39 -0.86; O 1.13 0.68 1.70; O -0.85 -1.72 1.73; O 1.68 -2.09 -0.20; In -1.50 2.20 -0.49; In 1.43 1.30 -2.12; In 2.69 -0.57 0.92; In -1.48 -0.56 -2.49; O -2.58 1.35 1.15; O 2.99 0.85 -0.60; In 0.10 -0.60 3.16; In 0.59 -3.13 1.21; O 0.27 3.01 -1.65", "H's_wavenumbers_cm⁻¹": [3623, 835, 637], "trapped_electrons'_Kohn–Sham_level_eV": {"r²SCAN": -0.06, "HSE06": -0.51, "DD-PBE0": -1.1, "HISS": -0.99}, "formation_energy_eV": {"r²SCAN": 0.86, "HSE06": 0.87, "DD-PBE0": 0.58, "HISS": 0.89}, "of_which_the_images'_correction_in_r²SCAN_eV": 0.07, "relaxed_at_+1,_in_r²SCAN_at_the_lower_cutoff": {"over_the_form_given_at_+1_eV": 0.98, "film's_furthest_atom_from_its_first_place_Å": 3.41}}], "level_(+1/−1)_from_the_conduction_edge_eV": {"r²SCAN": 1.14, "HSE06": 1.11, "DD-PBE0": 0.83, "HISS": 0.98}, "that_level_with_each_form_at_−1_eV": {"searched as H⁻ on metal": {"r²SCAN": 1.47, "HSE06": 1.38, "DD-PBE0": 1.1, "HISS": 1.04, "HSE06, relaxed": 1.35}, "searched as a hydroxyl beside two trapped electrons": {"r²SCAN": 1.14, "HSE06": 1.11, "DD-PBE0": 0.83, "HISS": 0.98}}, "stable_charge_at_the_conduction_edge,_before_any_hop": {"r²SCAN": "+1", "HSE06": "+1", "DD-PBE0": "+1", "HISS": "+1"}, "those_methods_agree_on_it": true, "notes": ["In the first form at −1, the film doesn't go back once the defect is undone, but in r²SCAN stays 0.22 eV over where it began.", "In the second form at −1, in r²SCAN, the highest filled level lies over the conduction edge or within 0.3 eV of it, so in a larger cell the band may take its electrons.", "In the second form at −1, relaxing in HSE06 led to another structure, with a move of 1.1 Å, so that has no value.", "In the second form at −1, the film doesn't go back once the defect is undone, but in r²SCAN stays 0.33 eV over where it began."], "note_on_the_runs": "A run of rough relaxations has up to four, with the time of all and the steps of the longest.", "run_times": ["rough r²SCAN relaxations of a search, in our DFT code, 33 runs (180 to 181 atoms): 8 to 38 s each on one H200.", "relaxations with a learned potential, and not DFT, 2 runs (181 atoms): 8 to 10 s each on one shared H100.", "r²SCAN relaxation and single point, in our DFT code, 5 runs (180 to 181 atoms): 13 to 17 s each on one H200.", "single points in HSE06, DD-PBE0, HISS, with the search for lower states, in our DFT code, 3 runs (180 to 181 atoms): 39 to 44 s each on one H200.", "HSE06 relaxation and single point, in our DFT code, 3 runs (180 to 181 atoms): 22 to 28 s each on one H200.", "r²SCAN force constants by finite differences, in our DFT code, 2 runs (181 atoms): 13 to 16 s each on one H200.", "the molecule H₂ in each method, in our DFT code (2 atoms): 69 s on one H200.", "rough r²SCAN relaxations of a search, in our DFT code, 25 runs (180 to 181 atoms): 146 to 3,616 s each on 4 vCPUs (AMD EPYC, Intel Xeon).", "r²SCAN relaxation and single point, in our DFT code, 2 runs (180 to 181 atoms): 544 to 778 s each on 8 vCPUs (Intel Xeon).", "single points in HSE06, DD-PBE0, HISS, with the search for lower states, in our DFT code (181 atoms): 54 s on one H100.", "HSE06 relaxation and single point, in our DFT code (181 atoms): 46 s on one H100.", "r²SCAN force constants by finite differences, in our DFT code (181 atoms): 745 s on 8 vCPUs (Intel Xeon).", "single points in r²SCAN, HSE06, DD-PBE0, HISS, with the search for lower states, in our DFT code (180 atoms): 135 s on one H200.", "single points in HSE06, with the search for lower states, in our DFT code (180 atoms): 39 s on one H200."]}